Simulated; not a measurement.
{"formula": "Li2Se", "space_group": "Fm-3m", "property": "relaxed structure and ground state", "method": {"name": "PBE", "program": "VASP 6.6.1", "in_general": "The crystal is relaxed with density functional theory in VASP, a plane-wave PAW code, using PBE, a GGA functional, with spin. DFT starts from a learned potential's guess (PET-MAD or PET-OMat) where that lies near the starting structure, and from the starting structure too where the guess goes far. A few collinear magnetic orders are tried wherever a moment survives, and the relaxation keeps the starting symmetry unless such an order lowers it. All this is at 0 K, for perfectly ordered crystals, without zero-point energy, spin–orbit coupling, a Hubbard U or long-range dispersion forces. VASP gives the energies, forces and stresses, and our own optimiser moves the atoms and the cell, with the stress corrected for the finite cutoff."}, "values": {"volume_Å3_per_atom": 18.07, "density_g_per_cm3": 2.84, "formation_energy_eV_per_atom": -1.27, "band_gap_eV": 2.98, "least_direct_gap_eV": 3.36, "magnetic_order": "none"}, "structure": {"cell": {"a": 6.008}, "sites": [["Li", "8c", 0.25, 0.25, 0.25], ["Se", "4a", 0, 0, 0]], "relaxed_in": "PBE", "starting_structure": "a measured one from the Crystallography Open Database", "before_relaxation": {"space_group": "Fm-3m", "cell": {"a": 6.005}, "sites": [["Li", "8c", 0.25, 0.25, 0.25], ["Se", "4a", 0, 0, 0]]}}, "measured": ["Measured at an unlisted temperature: a = 6.005 Å (Zintl et al., Zeitschrift für Elektrochemie und angewandte physikalische Chemie 40, 588, 1934; COD 1011373). Cells that old were often given in kX units, and so may be 0.2% too short. The relaxed volume is 0.1% larger."], "notes_on_the_results": {"notes": ["Relaxed Li₂Se: space group Fm-3m, 3 atoms in the primitive cell, 18.07 Å³ per atom, 2.84 g/cm³", "Neighbours: Li has 4 Se at 2.60 Å [LiSe₄ tetrahedron]. Se has 8 Li at 2.60 Å [SeLi₈ cube]. The shortest Li–Li distance is 3.00 Å.", "Formation energy: −1.270 eV per atom, from bcc Li (space group Im-3m) and trigonal Se (space group P3_121).", "Magnetism: no moments survive from a start with parallel spins.", "Band gap (PBE): 2.98 eV, indirect, from Γ to X. The least direct gap is 3.36 eV, at Γ."]}, "run_times": {"this_calculation": ["VASP, PBE single point, 2 runs (3 atoms): 6 s (5×5×5 k-mesh, spin-polarised, light settings) and 8 s (7×7×7 k-mesh) on 16 vCPUs.", "The learned potential PET-OMat, finite-difference Hessian to precondition DFT's relaxation (3 atoms): 13 s on 4 vCPUs (AMD EPYC).", "VASP, PBE relaxation (3 atoms, 5×5×5 k-mesh, 3 steps): 11 s on 16 vCPUs (AMD EPYC).", "VASP, PBE single point with band energies (3 atoms, 6×6×6 k-mesh, bands at 52 k-points): 9 s on 16 vCPUs (AMD EPYC).", "Together these used 9.9 vCPU-minutes."]}}